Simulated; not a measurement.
{"formula": "GeAsSe", "space_group": "Pnna", "property": "electronic permittivity and Born charges", "method": {"name": "HSE06 perturbation theory, with the ions held, on the structure from r²SCAN+rVV10", "program": "dft", "known_error": "In our tests of HSE06 on 19 crystals without moments, the electronic permittivity was typically 2% from the measured one, and at worst 35% too low."}, "notes": ["The structure's stability wasn't tested in HSE06.", "The remaining notes are on the crystal's structure and ground state.", "The gap in r²SCAN+rVV10 is typically 20 to 30% too narrow, by our tests."], "caution": "Some of these results are doubtful; see the notes after them.", "values": {"electronic_permittivity": null, "refractive_index": null, "principal_refractive_indices": null, "birefringence": null, "reflectance_below_the_gap": null, "electronic_polarisability_Å3_per_formula_unit": null, "electronic_permittivity_tensor": null, "born_charges_e": null}, "structure": {"cell": {"a": 5.085, "b": 10.188, "c": 11.907}, "sites": [["Ge", "4c", 0.25, 0, 0.2343], ["Ge", "4d", 0.7052, 0.25, 0.25], ["As", "8e", 0.0785, 0.5855, 0.8688], ["Se", "8e", 0.0716, 0.6566, 0.39]], "relaxed_in": "r²SCAN+rVV10", "starting_structure": "a measured one from the Crystallography Open Database"}, "ground_state": {"method": "r²SCAN+rVV10", "program": "dft", "energy_above_hull_meV_per_atom": 0, "magnetic_order": "none"}, "notes_on_the_results": {"notes": ["The numbers that follow are only as calculated, and are too unsure to count as results. The response to a field didn't converge with the k-points of our usual mesh, and a run on a finer one gave no result.", "Electronic permittivity ε∞, with the ions held: 8.39 along a, 8.57 along b and 6.32 along c, with a mean of 7.76. Well below the gap and above the vibrations, the mean gives a refractive index of 2.786, and the birefringence is 0.413. Light that passes straight through the layers has indices of 2.897 and 2.928, which differ by 0.031.", "Born charges in e, as means over directions: Ge1 +2.01 (principal values +0.91, +2.11 and +3.00), Ge2 +1.84 (principal values +0.90, +1.97 and +2.66), As −0.41 (principal values −1.05, −0.29 and +0.11), Se −1.51 (principal values −2.19, −1.50 and −0.85)."]}, "run_times": {"this_property": ["HSE06 single point (24 atoms, 8 k-points): 4.7 min on 16 vCPUs (Intel Xeon).", "HSE06 DFPT permittivity and Born charges with their ground state (24 atoms, 8 k-points): 47 min on 16 vCPUs (Intel Xeon).", "r²SCAN DFPT permittivity and Born charges with their ground state, 2 runs (24 atoms): 5.3 min (8 k-points) and 17 min (36 k-points, 432-point k-mesh for the field's response in a reduced basis) on 16 vCPUs.", "HSE06 DFPT permittivity and Born charges with their ground state, unfinished (24 atoms, 32 k-points): 5.4 h on 16 vCPUs (Intel Xeon).", "Together these used 106 vCPU-hours."]}}